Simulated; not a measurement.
{"formula": "Rb2S2O3·H2O", "space_group": "C2/m", "property": "refractive index and optical absorption", "method": {"name": "r²SCAN by independent particles, moved to HSE06's gap, without excitons, local fields, phonons or spin–orbit coupling", "program": "dft", "known_error": "In our tests on 54 crystals with direct gaps over 1.2 eV, it missed the refractive index measured below the gap by 3% on average, while Abbe numbers were about a quarter too high, and absorption near the edge was often only half the measured."}, "notes": ["Local fields, which are strong in a molecule or a molecular ion, would lower the index most along its bonds, and can halve the birefringence.", "The remaining notes are on the crystal's structure and ground state.", "The gap in r²SCAN is typically 20 to 30% too narrow, by our tests."], "caution": "The crystal's structure or ground state is in some doubt; see the notes after the results.", "values": {"refractive_index_at_long_wavelengths": 1.66, "electronic_permittivity": 2.77, "refractive_index_at_589_nm": 1.69, "refractive_index_at_589_nm_by_polarisation": {"along b": 1.63, "at 3° from a": 1.67, "nearly perpendicular to the ab plane": 1.76}, "birefringence_at_long_wavelengths": 0.109, "birefringence_at_589_nm": 0.121, "abbe_number": 41, "onset_of_direct_absorption_at_1_per_μm_eV": 5.04, "onset_above_band_gap_eV": 0.23, "onset_of_direct_absorption_at_10_per_μm_eV": 5.67, "direct_absorption_at_589_nm_per_μm": 0, "efficiency_of_an_ideal_solar_cell_0.5_μm_thick_by_direct_absorption_percent": 0.0}, "structure": {"cell": {"a": 10.313, "b": 5.938, "c": 11.871, "beta": 114.82}, "sites": [["Rb", "4i", 0.1316, 0, 0.4281], ["Rb", "4i", 0.3277, 0, 0.8301], ["H", "4i", -0.0526, 0, 0.0878], ["H", "4i", 0.1136, 0, 0.1342], ["S", "4i", 0.3193, 0, 0.1246], ["S", "4i", 0.4113, 0, 0.3149], ["O", "4i", 0.0358, 0, 0.1617], ["O", "4i", 0.4324, 0, 0.6432], ["O", "8j", 0.1369, 0.2953, 0.6432]], "relaxed_in": "r²SCAN", "starting_structure": "a calculated one from the Materials Project"}, "ground_state": {"method": "r²SCAN", "program": "dft", "energy_above_hull_meV_per_atom": 44, "magnetic_order": "none"}, "notes_on_the_results": {"notes": ["Every transition is moved up by 0.81 eV, which makes the least direct gap 4.91 eV, as in HSE06. The band gap in HSE06 is 4.81 eV, and without phonons nothing is absorbed between the two.", "The transition across r²SCAN's least direct gap, at Γ, is weak: its Kane energy 2|p|²/m is 0.37 eV, as a mean over polarisations. The first transition at that point whose mean Kane energy is 1 eV or more lies 1.58 eV higher.", "Some polarisation reaches 1 per μm at 4.94 eV, and at 5.47 eV all of them do, a spread of 0.53 eV. The first polarisation lies along b and the last at 12° from a, 90° apart.", "Up to 12 eV, the mean ε₂, smoothed, has peaks of 0.89 at 5.8 eV, 3.4 at 7.9 eV, 2.3 at 8.9 eV and 2.3 at 9.9 eV.", "The onsets share the error of HSE06's gap. In our tests on crystals other than halides to which it gave 4 to 6 eV, HSE06 missed 14 measured band gaps by 0.4 eV on average, nearly always too narrow, and 28 edges of absorption by as much, either way.", "The remaining notes are on the crystal's structure and ground state.", "The crystal's relaxation moved far from the starting structure."]}, "run_times": {"this_property": ["HSE06 single point with band energies (20 atoms, 15 k-points, bands at 5 k-points): 14 s on 16 vCPUs (AMD EPYC).", "r²SCAN single point with independent-particle optics, 2 runs (20 atoms, 64 k-points): 28 s (1 k-point for the optics, 38 empty bands) and 6.4 min (68 empty bands) on 4 vCPUs (AMD EPYC).", "Together these used 31 vCPU-minutes."]}}